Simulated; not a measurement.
{"formula": "Y2Ti2O7", "space_group": "C2/m", "property": "Bader charges", "method": {"name": "r²SCAN, with Bader's analysis of the density", "program": "our DFT code", "known_error": "In our tests on over 100 crystals, our DFT code's and VASP's mean charges of an element differed by 0.01 e in the median, and by about 0.3 e at most, in perchlorates, where our DFT code's match a calculation with all the electrons."}, "notes": ["Sites are numbered by element in the order of the structure's list, and are given only where an element's atoms differ by 0.05 e or more.", "A Bader charge is not an oxidation state: in a salt it's usually smaller, and in an alloy it also counts how the atoms share the space.", "Our own script averages the atoms' charges, and gives any maximum of the density on a bond between two like atoms of a non-metal or metalloid to those atoms.", "The remaining notes are on the crystal's structure and ground state.", "In a wide-gap oxide of Ti, V, Nb, Ta, Mo or W, the gap in r²SCAN is typically 0 to 15% below the measured edge of absorption, by our tests."], "caution": "The crystal's structure or ground state is in some doubt; see the notes after the results.", "values": {"mean_charges_e": {"Y": 2.27, "Ti": 2.29, "O": -1.3}, "charges_of_unlike_sites_e": {"O1": -1.19, "O2": -1.34, "O3": -1.31}, "mean_basin_volumes_Å3": {"Y": 13.1, "Ti": 7.9, "O": 17.2}}, "structure": {"cell": {"a": 6.768, "b": 9.361, "c": 5.218, "beta": 101.17}, "sites": [["Y", "4g", 0, 0.3098, 0], ["Ti", "4i", 0.2449, 0, 0.4027], ["O", "2c", 0, 0, 0.5], ["O", "4i", 0.4219, 0, 0.7226], ["O", "8j", 0.2337, 0.1626, 0.2082]], "relaxed_in": "r²SCAN", "starting_structure": "a calculated one from the Alexandria database"}, "ground_state": {"method": "r²SCAN", "program": "our DFT code", "energy_above_hull_meV_per_atom": 43, "magnetic_order": "none"}, "notes_on_the_results": {"notes": ["The remaining notes are on the crystal's structure and ground state.", "The crystal lies 43 meV per atom above another structure of this formula, one built by analogy with a form of Nd₂Ti₂O₇, in space group P2_1.", "Another structure of this formula, a measured one (COD 4030878) in space group Fd-3m, lies 34 meV per atom below the crystal."]}, "run_times": {"this_property": ["Our DFT code, r²SCAN single point with Bader charges (11 atoms, 240 k-points): 18 s on 4 vCPUs (AMD EPYC)."]}}